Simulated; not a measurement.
{"formula": "Ta3AsSe3", "space_group": "P6_3/m", "property": "electric field gradients and quadrupole couplings", "method": {"name": "r²SCAN", "program": "dft", "known_error": "In our tests on 74 crystals, 83 quadrupole couplings of various elements lay typically 10% from the measured ones, and within 25% four times in five, though small ones can be far off."}, "notes": ["The gradients are for atoms at rest. Vzz is the tensor's principal value of largest size. A coupling is the size of eQVzz/h, for the isotope's tabulated quadrupole moment Q (Stone, IAEA, INDC(NDS)-0833, 2021).", "Spin–orbit coupling is left out, which can move the gradients at and beside Ta. In our tests it moved some heavy elements' by next to nothing, and Bi's in Bi₂Se₃ by over half."], "caution": "Some of these results are doubtful; see the notes after them.", "structure": {"cell": {"a": 10.011, "c": 3.453}, "sites": [["Ta", "6h", 0.4939, 0.116, 0.25], ["As", "2c", "1/3", "2/3", 0.25], ["Se", "6h", 0.3382, 0.2815, 0.25]], "relaxed_in": "r²SCAN", "starting_structure": "a guess, made by putting other elements into another crystal's structure, and relaxing or resizing it with learned potentials"}, "values": {"sites": {"Ta": {"Vzz_1e21_V_per_m2": -3.19, "asymmetry": 0.84, "isotope": "181Ta", "quadrupole_coupling_size_MHz": 244, "highest_NQR_line_MHz": 48.4}, "As": {"Vzz_1e21_V_per_m2": -0.45, "asymmetry": 0.0, "Vzz_axis": "along c", "isotope": "75As", "quadrupole_coupling_size_MHz": 3.42, "highest_NQR_line_MHz": 1.71}, "Se": {"Vzz_1e21_V_per_m2": 3.66, "asymmetry": 0.04}}}, "ground_state": {"method": "r²SCAN", "program": "dft", "energy_above_hull_meV_per_atom": 0, "magnetic_order": "none"}, "notes_on_the_results": {"notes": ["At As, a coarser mesh of k-points changes the gradient by 19%.", "By Löwdin's projections, As's p orbital along the axis of Vzz holds 1.26 electrons, and the two across it 1.27 each on average. These counts move charge from anions to cations, so they compare only between sites with like neighbours, and to about 0.03 electron. In our tests an imbalance of under 0.2 electron followed the gradient poorly.", "At Ta and Se, a coarser mesh of k-points may change the gradient by up to a quarter, or by 0.04 × 10²¹ V/m² where it is small.", "Where the asymmetry is near 1, Vzz's sign and axis say little."]}, "run_times": {"this_property": ["r²SCAN single point with electric field gradients, 2 runs (14 atoms): 9 s (350 k-points) and 16 s (882 k-points) on 16 vCPUs (AMD EPYC).", "r²SCAN single point (14 atoms, 350 k-points): 10 s on 16 vCPUs (AMD EPYC).", "Together these used 9.3 vCPU-minutes."]}}